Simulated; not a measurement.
{"formula": "BaSrNF", "space_group": "R3m", "property": "lattice thermal conductivity", "of": {"temperature_K": 300}, "method": {"name": "the phonons' Boltzmann equation with three-phonon, four-phonon and isotope scattering, and wave-like tunnelling between branches, on forces from r²SCAN", "program": "The DFT code, phono3py 4.13 and FourPhonon 1.3, with our own scripts for the force constants", "known_error": "In our test of r²SCAN near 300 K on 7 crystals with such strongly damped phonons, it was typically a factor of 1.4 from the measured value, and mostly too low."}, "notes": ["Ba and Sr are ordered here on sites with like surroundings, over which a real sample may mix them at random. The conductivity is the ordered model's. Scattering by disorder is left out, so the disordered alloy's may be several times lower, above all where it mixes unlike masses.", "The conductivity is a mean over directions, for the perfect lattice as it is at 0 K, whether or not that survives to this temperature.", "The force constants were fitted to the forces in 150 randomly displaced supercells, with Born charges found by perturbation theory with r²SCAN.", "The strongest bonds set the cubic forces' share, which says little of a loosely held atom.", "The carriers' medians are weighted by the heat that each mode carries, and that of the free path needn't be the product of the other two. These medians follow whichever modes still carry the heat, so more scattering can raise them.", "The carriers' speed along a direction is only its part that way, and the figures that name no direction are of the mean.", "Branches are counted from the lowest at each wavevector.", "The phonons' mesh has 3,969 wavevectors, and a listed mode's share of the heat is that of all its equivalent wavevectors together. The modes nearest Γ also stand for the longer waves that the mesh misses, so their shares, and those of the lowest frequencies, depend on the mesh.", "Tunnelling between branches is in the conductivity, and is left out of the shares of the heat and of the medians.", "Wavevectors q are in the reciprocal axes of the conventional cell.", "The remaining notes are on the crystal's structure and ground state.", "The gap in r²SCAN is typically 20 to 30% too narrow, by our tests."], "caution": "Some of these results are doubtful; see the notes after them.", "structure": {"cell": {"a": 3.795, "c": 19.904}, "sites": [["Ba", "3a", 0, 0, 0], ["Sr", "3a", 0, 0, 0.1864], ["N", "3a", 0, 0, 0.5921], ["F", "3a", 0, 0, 0.776]], "relaxed_in": "r²SCAN", "starting_structure": "a calculated one from the Alexandria database"}, "values": {"conductivity_W_per_m_K": 2.9, "conductivity_by_axis_W_per_m_K": {"a": 3.5, "b": 3.5, "c": 1.6}, "isotopically_pure_conductivity_W_per_m_K": 2.9, "conductivity_in_100_nm_grains_W_per_m_K": 2.4, "conductivity_by_axis_within_one_100_nm_grain_W_per_m_K": {"a": 2.9, "b": 2.9, "c": 1.4}, "frequency_below_which_heat_is_carried_in_100_nm_grains_cm-1": {"50%": 68, "90%": 242}, "percent_of_heat_by_the_lowest_three_branches_in_100_nm_grains": 74, "lattice_thermal_diffusivity_mm2_per_s": 1.5, "isochoric_heat_capacity_MJ_per_m3_K": 1.86, "heat_carriers": {"median_free_path_nm": 9.3, "median_speed_km_per_s": 2.3, "median_lifetime_ps": 4.0, "percent_of_heat_capacity_that_carries_half_the_heat": 3.5}, "heat_carriers_along_the_best_direction": {"median_speed_km_per_s": 1.8, "median_lifetime_ps": 3.6, "percent_of_heat_capacity_that_carries_half_the_heat": 2.5}, "heat_carriers_along_the_worst_direction": {"median_speed_km_per_s": 1.9, "median_lifetime_ps": 6.4, "percent_of_heat_capacity_that_carries_half_the_heat": 0.61}, "frequency_below_which_heat_is_carried_cm-1": {"50%": 61, "90%": 159}, "percent_of_heat_by_frequency_cm-1": {"0 to 50": 39, "50 to 100": 40, "100 to 150": 11, "150 to 200": 2, "200 to 250": 0, "250 to 300": 1, "300 to 350": 2, "350 to 400": 3, "over 400": 2}, "percent_of_heat_by_branch": {"1": 21, "2": 35, "3": 22, "4": 7, "5": 4, "6": 0, "7 to 12": 11}, "modes_that_carry_the_most_heat": [{"branch": 3, "at": "q = (1/21, 0, 0)", "equivalent_wavevectors": 6, "frequency_cm-1": 21, "speed_km_per_s": 4.3, "lifetime_ps": 39, "percent_of_heat": 3.5}, {"branch": 2, "at": "q = (1/21, 0, 0)", "equivalent_wavevectors": 6, "frequency_cm-1": 12, "speed_km_per_s": 2.5, "lifetime_ps": 92, "percent_of_heat": 2.8}, {"branch": 2, "at": "q = (1/21, 0, 1/3)", "equivalent_wavevectors": 6, "frequency_cm-1": 20, "speed_km_per_s": 3.2, "lifetime_ps": 40, "percent_of_heat": 2.0}, {"branch": 2, "at": "q = (0, 1/21, 1/3)", "equivalent_wavevectors": 6, "frequency_cm-1": 20, "speed_km_per_s": 2.9, "lifetime_ps": 36, "percent_of_heat": 1.4}, {"branch": 3, "at": "q = (0, 0, 1/3)", "equivalent_wavevectors": 2, "frequency_cm-1": 24, "speed_km_per_s": 4.3, "lifetime_ps": 30, "percent_of_heat": 1.2}, {"branch": 3, "at": "q = (1/21, 1/21, 0)", "equivalent_wavevectors": 6, "frequency_cm-1": 36, "speed_km_per_s": 4.2, "lifetime_ps": 15, "percent_of_heat": 1.1}, {"branch": 2, "at": "q = (1/21, 1/21, 1/3)", "equivalent_wavevectors": 12, "frequency_cm-1": 25, "speed_km_per_s": 3.0, "lifetime_ps": 14, "percent_of_heat": 0.9}, {"branch": 3, "at": "q = (1/21, 1/21, 1/3)", "equivalent_wavevectors": 12, "frequency_cm-1": 38, "speed_km_per_s": 3.9, "lifetime_ps": 7.2, "percent_of_heat": 0.8}], "heat_capacity_weighted_anharmonic_linewidth_percent_of_frequency": 5.8, "that_linewidth_without_four_phonon_scattering_percent": 3.8, "cubic_forces_at_classical_thermal_displacements_percent_of_harmonic": 18, "four_phonon_percent_of_heat_carrying_phonons_scattering": 13, "tunnelling_percent_of_conductivity": 7}, "ground_state": {"method": "r²SCAN", "program": "dft", "energy_above_hull_meV_per_atom": 16, "magnetic_order": "none"}, "notes_on_the_results": {"notes": ["The conductivity would be 20% higher without four-phonon scattering, and 2% lower in the relaxation-time approximation.", "Our own correction for the longest sound waves, which phono3py's mesh samples poorly, gives 5% of the conductivity.", "The grains' walls are taken to scatter every phonon. The conductivity in grains includes 0.20 W/(m K) of tunnelling, which was calculated again with the walls' scattering added to the modes' widths. The values by axis within one grain include tunnelling.", "Tunnelling isn't calculated again for the mean values without four-phonon scattering and with one isotope of each element, but is held at 0.20 W/(m K).", "By the fitted force constants, the lowest optical mode at Γ is 84 cm⁻¹, moving the atoms mostly perpendicular to c, with 53% of its kinetic energy on Sr and 44% on Ba; and the lowest mode of the waves that double the cell, at q = (0, 0, 3/2), is 20 cm⁻¹, moving the atoms mostly perpendicular to c, with 53% of its kinetic energy on Ba and 38% on Sr. Under 40 cm⁻¹ the fit can be off by tens of cm⁻¹, and can hide a weak instability. A mode can be low because its atoms are heavy, so these shares needn't show which atom is held most loosely.", "At 300 K its phonons are strongly damped. Heat then also shifts their frequencies, which is left out, and can change the value by a third or more.", "A separate calculation of its harmonic spectrum, by frozen waves, found no imaginary mode at its own wavevectors."]}, "run_times": {"this_property": ["Drawing of randomly displaced supercells: 1 s on 4 vCPUs (AMD EPYC).", "r²SCAN single point, 152 runs: from 7 s (16 atoms, 2×2×2 k-mesh) to 21 s (32 atoms, 2×2×2 k-mesh) on 4 vCPUs, summing to 32 min.", "r²SCAN single point, 2 runs (32 atoms, 18 k-points): 12 to 14 s each on 16 vCPUs (AMD EPYC).", "r²SCAN DFPT permittivity and Born charges with their ground state (4 atoms, 196 k-points, further k-points of its own for the field's response): 16 s on 4 vCPUs (AMD EPYC).", "phono3py and FourPhonon, phonon Boltzmann transport with three-phonon scattering and randomly sampled four-phonon processes, after a fit of force constants to given forces (4 atoms, 3,969 three-phonon q-points): 5.5 min on 16 vCPUs (AMD EPYC).", "Together these used 3.7 vCPU-hours."]}}